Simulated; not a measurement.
{"series": "Sr through sheets with a six-atom hole (one ring)", "what_changes": "the sheet", "about": "These values are gathered from the members' own records, and the series may have further members that aren't given here. A pair of members is compared in the methods that have both. The methods disagree on it if two put it in opposite orders, each by more than any stated margin, and it's otherwise too close to tell if one is within that margin. Signs are counted likewise. A percentage is null where the mean size is within the margin. Agreement between methods doesn't show that they're right.", "quantities": [{"quantity": "the barrier for one neutral atom to pass through, from where it lands on the upper face (0 where it falls into the opening; a low one can hide a deep trap, as it leaves out the energy to get away), in eV", "methods_and_checks": ["Plane-wave PAW DFT in our DFT code, on a neutral, free-standing sheet. r²SCAN+rVV10 (in TaS₂ and NbS₂, rev-vdW-DF2) relaxed the minima and paths, which the learned potential PET-MAD-S 1.6 proposed, and the other functionals are single points at its structures. The barriers are unchecked, as we found no measured one for a metal's passage through a known opening. Against related measurements, mostly on supported sheets or bulk crystals, r²SCAN+rVV10 missed two of our marks. Taking a top under the free atom's energy plus 0.3 eV as passable, it gave 4 of 5 reported outcomes (3 of them inferred with DFT's help), but not the only one that was blocked, Au at bilayer silica. For K on graphene it gave a binding 46% (0.46 eV) stronger, and a height just over 7% lower, than those on graphite, against marks of 25% and 7%. It met our marks on 6 bond lengths in graphene's holes (1.2% off on average; 4 are EXAFS fits of N-doped carbon powders) and on adatoms' sites and magnetism (5 of 6 right, but not Co's site). The search can miss a lower path or minimum. A second one, with other random starts and twice the effort, moved 5 of 58 random cases' barriers by over 0.1 eV: one down by 0.4 eV (53%), and four up by 8 to 14%. Another learned potential led DFT to a barrier over 0.1 eV lower in 2 of 27 (by 4 to 5%), and to such a deeper minimum in 1 of 28 (by 7% of its binding). Cells about twice as large moved 10 barriers by 0.05 eV on average (1.5% of their mean, but 45% of the smallest), and their binding energies by up to 7%, though the cases that depend most on the k-mesh weren't among them. In 4 cases VASP, on the same structures, differed by up to 0.02 eV in the barrier (at most 8%) and up to 0.13 eV in the binding energy (29% of that one)."], "members": [{"member": "graphene", "note": "From above the atom relaxes as far as it does from below, so no barrier was found on the way in. What holds it back is the depth of its minimum. In r²SCAN+rVV10 the opening holds the atom 5.2 eV more tightly than the perfect sheet does, so getting away costs more than passing.", "r²SCAN+rVV10": 0.0}, {"member": "monolayer h-BN", "note": "From above the atom relaxes as far as it does from below, so no barrier was found on the way in. What holds it back is the depth of its minimum. In r²SCAN+rVV10 the opening holds the atom 6.2 eV more tightly than the perfect sheet does, so getting away costs more than passing.", "r²SCAN+rVV10": 0.0}]}, {"quantity": "the atom's binding energy in the deepest minimum that was found at the opening with the sheet's atoms in their places, from the free atom (positive where it binds), in eV", "methods_and_checks": ["Plane-wave PAW DFT in our DFT code, on a neutral, free-standing sheet. r²SCAN+rVV10 (in TaS₂ and NbS₂, rev-vdW-DF2) relaxed the minima and paths, which the learned potential PET-MAD-S 1.6 proposed, and the other functionals are single points at its structures. The barriers are unchecked, as we found no measured one for a metal's passage through a known opening. Against related measurements, mostly on supported sheets or bulk crystals, r²SCAN+rVV10 missed two of our marks. Taking a top under the free atom's energy plus 0.3 eV as passable, it gave 4 of 5 reported outcomes (3 of them inferred with DFT's help), but not the only one that was blocked, Au at bilayer silica. For K on graphene it gave a binding 46% (0.46 eV) stronger, and a height just over 7% lower, than those on graphite, against marks of 25% and 7%. It met our marks on 6 bond lengths in graphene's holes (1.2% off on average; 4 are EXAFS fits of N-doped carbon powders) and on adatoms' sites and magnetism (5 of 6 right, but not Co's site). The search can miss a lower path or minimum. A second one, with other random starts and twice the effort, moved 5 of 58 random cases' barriers by over 0.1 eV: one down by 0.4 eV (53%), and four up by 8 to 14%. Another learned potential led DFT to a barrier over 0.1 eV lower in 2 of 27 (by 4 to 5%), and to such a deeper minimum in 1 of 28 (by 7% of its binding). Cells about twice as large moved 10 barriers by 0.05 eV on average (1.5% of their mean, but 45% of the smallest), and their binding energies by up to 7%, though the cases that depend most on the k-mesh weren't among them. In 4 cases VASP, on the same structures, differed by up to 0.02 eV in the barrier (at most 8%) and up to 0.13 eV in the binding energy (29% of that one)."], "members": [{"member": "graphene", "r²SCAN+rVV10": 6.49, "HSE06+rVV10": 6.44, "rev-vdW-DF2": 6.78, "RPBE": 6.12}, {"member": "monolayer h-BN", "r²SCAN+rVV10": 6.44, "HSE06+rVV10": 6.09, "rev-vdW-DF2": 5.65, "RPBE": 5.26}], "agreement": {"margin": 0.1, "all methods": {"on_each_member's_sign": {"agree": 2, "disagree": 0}, "on_each_pair's_order": {"agree": 0, "disagree": 0, "too_close_to_tell": 1}}, "HSE06+rVV10 against r²SCAN+rVV10": {"on_each_member's_sign": {"agree": 2, "disagree": 0}, "on_each_pair's_order": {"agree": 0, "disagree": 0, "too_close_to_tell": 1}, "mean_difference": -0.2, "mean_absolute_difference_as_percent_of_the_mean_size": 3.1, "mean_absolute_difference_in_changes_between_members_as_percent_of_their_mean_size": null}, "rev-vdW-DF2 against r²SCAN+rVV10": {"on_each_member's_sign": {"agree": 2, "disagree": 0}, "on_each_pair's_order": {"agree": 0, "disagree": 0, "too_close_to_tell": 1}, "mean_difference": -0.25, "mean_absolute_difference_as_percent_of_the_mean_size": 8.4, "mean_absolute_difference_in_changes_between_members_as_percent_of_their_mean_size": null}, "RPBE against r²SCAN+rVV10": {"on_each_member's_sign": {"agree": 2, "disagree": 0}, "on_each_pair's_order": {"agree": 0, "disagree": 0, "too_close_to_tell": 1}, "mean_difference": -0.775, "mean_absolute_difference_as_percent_of_the_mean_size": 12.0, "mean_absolute_difference_in_changes_between_members_as_percent_of_their_mean_size": null}}}]}